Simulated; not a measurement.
{"formula": "PdCm4O7", "space_group": "P-1", "property": "electric field gradients and quadrupole couplings", "method": {"name": "r²SCAN", "program": "dft", "known_error": "In our tests on 74 crystals, none a known magnet or with a U, 83 quadrupole couplings lay typically 10% from the measured ones, but small ones can be far off, and in four salts with nearly degenerate d orbitals Fe's Mössbauer splittings were mostly 1.6 to 3 times too large."}, "notes": ["The gradients are for atoms at rest. Vzz is the tensor's principal value of largest size. A coupling is the size of eQVzz/h, for the isotope's tabulated quadrupole moment Q (Stone, IAEA, INDC(NDS)-0833, 2021). A site's number counts its element's sites in the structure's order.", "Spin–orbit coupling is left out, which can move the gradients at and beside Cm. In our tests it moved some heavy elements' by next to nothing, and Bi's in Bi₂Se₃ by over half.", "The gradients are those of the magnetic state, whose order, uneven filling of the orbitals or slight distortion can give a site a gradient or an asymmetry that the structure's symmetry forbids. Where it makes a site's atoms differ, the largest is given. An NQR line leaves out the hyperfine field of that order, which would split it.", "The remaining notes are on the crystal's structure and ground state.", "Nearly all the compounds of Cm from which the hull is built are copies of like elements' compounds, so a missing competing phase is likelier than usual.", "The ground state's band edges weren't searched for again with spin–orbit coupling, so its gap with that may be too wide. The ground state's two gaps alone don't show whether spin–orbit coupling has inverted the bands.", "With spin–orbit coupling a gap in r²SCAN is usually too narrow, unless the bands are inverted, so it needn't be nearer the real one than the gap without.", "r²SCAN can choose the wrong magnetic order, or give one to a crystal that really has none."], "caution": "Some of these results are doubtful; see the notes after them.", "structure": {"cell": {"a": 6.902, "b": 7.272, "c": 7.896, "alpha": 69.36, "beta": 71.87, "gamma": 84.2}, "sites": [["Pd", "1a", 0, 0, 0], ["Pd", "1b", 0, 0, 0.5], ["Cm", "2i", 0.2086, 0.6276, 0.2844], ["Cm", "2i", 0.2101, 0.6044, 0.7683], ["Cm", "2i", 0.3328, 0.1726, 0.1219], ["Cm", "2i", 0.3629, 0.1432, 0.6446], ["O", "2i", 0.0534, 0.9319, 0.7579], ["O", "2i", 0.1543, 0.415, 0.5949], ["O", "2i", 0.1573, 0.4602, 0.0983], ["O", "2i", 0.2609, 0.8578, 0.4159], ["O", "2i", 0.2955, 0.9273, 0.9938], ["O", "2i", 0.4388, 0.3419, 0.7982], ["O", "2i", 0.4912, 0.2116, 0.3249]], "relaxed_in": "r²SCAN", "starting_structure": "a guess, made by putting other elements into another crystal's structure, with its cell estimated from like compounds, by learned potentials and a fit to DFT's volumes"}, "values": {"sites": {"Pd1": {"Vzz_1e21_V_per_m2": null}, "Pd2": {"Vzz_1e21_V_per_m2": null}, "Cm1": {"Vzz_1e21_V_per_m2": null}, "Cm2": {"Vzz_1e21_V_per_m2": null}, "Cm3": {"Vzz_1e21_V_per_m2": null}, "Cm4": {"Vzz_1e21_V_per_m2": null}, "O1": {"Vzz_1e21_V_per_m2": 11.7, "asymmetry": 0.24, "Vzz_axis": "along c", "isotope": "17O", "quadrupole_coupling_size_MHz": 7.26, "highest_NQR_line_MHz": 2.15}, "O2": {"Vzz_1e21_V_per_m2": -1.38, "asymmetry": 0.4, "Vzz_axis": "at 40° to its shortest bond (to Cm)", "isotope": "17O", "quadrupole_coupling_size_MHz": 0.854, "highest_NQR_line_MHz": 0.249}, "O3": {"Vzz_1e21_V_per_m2": -0.61, "asymmetry": 0.96, "Vzz_axis": "at 44° to its shortest bond (to Cm)", "isotope": "17O", "quadrupole_coupling_size_MHz": 0.377, "highest_NQR_line_MHz": 0.1}, "O4": {"Vzz_1e21_V_per_m2": 9.21, "asymmetry": 0.37, "Vzz_axis": "towards a neighbouring Pd", "isotope": "17O", "quadrupole_coupling_size_MHz": 5.7, "highest_NQR_line_MHz": 1.67}, "O5": {"Vzz_1e21_V_per_m2": 9.8, "asymmetry": 0.21, "Vzz_axis": "towards a neighbouring Pd", "isotope": "17O", "quadrupole_coupling_size_MHz": 6.07, "highest_NQR_line_MHz": 1.8}, "O6": {"Vzz_1e21_V_per_m2": -0.73, "asymmetry": 0.72, "Vzz_axis": "towards a neighbouring Cm", "isotope": "17O", "quadrupole_coupling_size_MHz": 0.451, "highest_NQR_line_MHz": 0.125}, "O7": {"Vzz_1e21_V_per_m2": 1.45, "asymmetry": 0.51, "Vzz_axis": "at 86° to its shortest bond (to Cm)", "isotope": "17O", "quadrupole_coupling_size_MHz": 0.897, "highest_NQR_line_MHz": 0.257}}}, "ground_state": {"method": "r²SCAN", "program": "dft", "energy_above_hull_meV_per_atom": 3, "magnetic_order": "antiferromagnetic"}, "notes_on_the_results": {"notes": ["In 10²¹ V/m², Vzz comes out as −8.19 (asymmetry 0.60) at Pd1 and −8.13 (asymmetry 0.77) at Pd2. That isn't given as a value, since it's what is left of large parts that cancel, on which our codes have disagreed.", "In 10²¹ V/m², Vzz comes out as +58.8 (asymmetry 0.47) at Cm1, +21.1 (asymmetry 0.71) at Cm2, +38.9 (asymmetry 0.59) at Cm3 and +22.4 (asymmetry 0.65) at Cm4. That isn't given as a value, since the f shell may be partly filled, and this calculation can't be relied on for which of its orbitals are filled.", "By Löwdin's projections, O1's p orbital along the axis of Vzz holds 1.48 electrons, and the two across it 1.72 each on average; O4's p orbital along the axis of Vzz holds 1.51 electrons, and the two across it 1.71 each on average; O5's p orbital along the axis of Vzz holds 1.50 electrons, and the two across it 1.71 each on average. These counts move charge from anions to cations, so they compare only between sites with like neighbours, and to about 0.03 electron. In our tests such counts followed large changes of a gradient, but not always those of about 10%.", "Where the asymmetry is near 1, Vzz's sign and axis say little.", "The remaining notes are on the crystal's structure and ground state.", "At its size, the gap in r²SCAN is typically 20 to 40% too narrow, by our tests, and can be under half the real one."]}, "run_times": {"this_property": ["r²SCAN single point with electric field gradients (48 atoms, 64 k-points, spin-polarised): 7.5 min on 16 vCPUs (Intel Xeon).", "r²SCAN single point (48 atoms, 64 k-points, spin-polarised): 6.5 min on 16 vCPUs (Intel Xeon).", "Together these used 3.7 vCPU-hours."]}}